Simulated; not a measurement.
{"formula": "Ca0.75Tm0.25Ni2Ge2", "space_group": "I4/mmm", "property": "random alloy", "of": {"alloy": "Ca1-xTmxNi2Ge2", "x": 0.25}, "method": {"name": "r²SCAN on a special quasirandom cell of 80 atoms, at 0 K and without the entropy of mixing", "program": "Our DFT code, and icet 4.0 for the arrangement", "known_error": "We have no test on such alloys, and in our tests on eight alloys of two metals, the mixing energy missed the measured or fitted one by 17 meV per atom on average, and by 48 in Cu–Au."}, "notes": ["In our tests two codes' mixing energies differed by up to 1.3 meV per atom, which here would be 0.03 eV in the interaction parameter.", "Holding 4f in the core leaves false steps in volume: in our tests on insulators it was about 2% too large with Pr or Nd and 1 to 2% too small with Dy to Tm, against about 0.5% too large with La, Y or Lu. So the end members' difference in size, and the mixing energy that comes from it, can be far off where that difference is small.", "The cell holds only 4 Tm atoms, so it is a rough stand-in for a random alloy.", "Tm is calculated as trivalent, with its 4f electrons held in the core, so their moment and levels are left out. Its PAW file is pslibrary's, regenerated with an added f projector that was set by agreement with VASP.", "Holding 4f in the core leaves false steps in formation energy from one lanthanide to the next. Gd's and Lu's, with 4f in the valence, are 0.15 and 0.2 too weak on that scale. The steps are smaller in alloys. A frozen 4f shell overstates the lanthanides' contraction."], "structure": {"cell": {"a": 4.036, "c": 9.897}, "sites": [[{"Ca": 0.75, "Tm": 0.25}, "2a", 0, 0, 0], ["Ni", "4d", 0, 0.5, 0.25], ["Ge", "4e", 0, 0, 0.3693]], "relaxed_in": "r²SCAN", "starting_structure": "one between the relaxed CaNi2Ge2 and TmNi2Ge2, both begun in the structure of CaNi2Ge2, which is a calculated one from the Materials Project"}, "values": {"mixing_energy_meV_per_atom": 3.0, "interaction_parameter_eV_per_shared_site": 0.081, "formation_energy_eV_per_atom": -0.59, "density_g_per_cm3": 6.9, "volume_Å3_per_atom": 16.12, "volume_above_vegards_law_percent": -0.1}, "ground_state": {"method": "r²SCAN", "program": "our DFT code", "energy_above_hull_meV_per_atom": 3}, "notes_on_the_results": {"notes": ["The mixing energy takes the end members on the cell's own k-points, and would be 3.3 meV per atom with them on their usual meshes. In our tests on small cells of metals, the k-points left errors of up to 4 meV per atom in the mixing energy.", "Neither end member was found to have moments outside the 4f shells of Tm, which are held in the core, and the cell was calculated without spin.", "The structure is the supercell's average, in CaNi2Ge2's symmetry, and the atoms lie up to 0.06 Å from its sites. A learned potential took the relaxation's first steps, and DFT finished it.", "The formation energy is relative to fcc Ca, hcp Tm (taken without spin, though weak 5d moments would lower that metal by about 25 meV per atom in r²SCAN with 4f frozen), ferromagnetic fcc Ni and diamond Ge."]}, "run_times": {"this_property": ["Our DFT code, r²SCAN single point, 12 runs: from 5 s (5 atoms, 400 k-points, light settings) to 21 s (5 atoms, 400 k-points, spin-polarised, light settings) on 4 vCPUs, summing to 1.9 min.", "Our DFT code, r²SCAN relaxation, 3 runs (5 atoms, 5 steps): from 11 s to 47 s (both of those: 512 k-points, spin-polarised) on 4 vCPUs, summing to 70 s.", "Our DFT code, r²SCAN single point with band energies (5 atoms, 512 k-points, bands at 284 k-points): 12 s on 4 vCPUs (AMD EPYC 9R45).", "The learned potential PET-OMat, first guess at the structure, which DFT may not use (5 atoms): 9 s on 4 vCPUs (AMD EPYC).", "Our DFT code, r²SCAN single point, 13 runs: from 5 s (5 atoms, 392 k-points, light settings) to 24 s (10 atoms, 216 k-points, spin-polarised, light settings) on 4 vCPUs (Intel Xeon), summing to 3.3 min.", "Our DFT code, r²SCAN single point, 3 runs: from 22 s (5 atoms, 1,440 k-points) to 15 min (80 atoms, 90 k-points) on 16 vCPUs (Intel Xeon), summing to 17 min.", "Our DFT code, r²SCAN relaxation (5 atoms, 512 k-points, 6 steps): 16 s on 4 vCPUs (Intel Xeon).", "Our DFT code, r²SCAN relaxation (80 atoms, 48 k-points, 4 steps): 11 min on 16 vCPUs (Intel Xeon).", "Our DFT code, r²SCAN single point with band energies (5 atoms, 576 k-points, bands at 284 k-points): 21 s on 4 vCPUs (Intel Xeon).", "The learned potential PET-OMat, relaxations of the shaken end members, with the choice of their supercell (80 atoms): 23 s on 4 vCPUs (Intel Xeon).", "icet and the learned potential PET-OMat, search for a special quasirandom structure, and its relaxation to start DFT from (80 atoms): 20 s on 4 vCPUs (Intel Xeon).", "Together these used 8.0 vCPU-hours.", "Its runs, timed or not, include those on its pure end members."]}}